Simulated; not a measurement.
{"formula": "Ti2NbGe", "space_group": "P4/mmm", "property": "electric field gradients and quadrupole couplings", "method": {"name": "r²SCAN", "program": "dft", "known_error": "In our tests on 74 crystals, 83 quadrupole couplings of various elements lay typically 10% from the measured ones, and within 25% four times in five, though small ones can be far off."}, "notes": ["The gradients are for atoms at rest. Vzz is the tensor's principal value of largest size. A coupling is the size of eQVzz/h, for the isotope's tabulated quadrupole moment Q (Stone, IAEA, INDC(NDS)-0833, 2021)."], "caution": "Some of these results are doubtful; see the notes after them.", "structure": {"cell": {"a": 4.276, "c": 3.519}, "sites": [["Ti", "2e", 0, 0.5, 0.5], ["Nb", "1a", 0, 0, 0], ["Ge", "1c", 0.5, 0.5, 0]], "relaxed_in": "r²SCAN", "starting_structure": "a calculated one from the Alexandria database"}, "values": {"sites": {"Ti": {"Vzz_1e21_V_per_m2": -4.34, "asymmetry": 0.09, "isotope": "49Ti", "quadrupole_coupling_size_MHz": 25.9, "highest_NQR_line_MHz": 5.56}, "Nb": {"Vzz_1e21_V_per_m2": -6.31, "asymmetry": 0.0, "Vzz_axis": "along c", "isotope": "93Nb", "quadrupole_coupling_size_MHz": 48.8, "highest_NQR_line_MHz": 8.14}, "Ge": {"Vzz_1e21_V_per_m2": 2.07, "asymmetry": 0.0, "isotope": "73Ge", "quadrupole_coupling_size_MHz": 9.79, "highest_NQR_line_MHz": 1.63}}}, "ground_state": {"method": "r²SCAN", "program": "dft", "energy_above_hull_meV_per_atom": 60, "magnetic_order": "none"}, "notes_on_the_results": {"notes": ["By Löwdin's projections, Nb's d orbitals hold 4.64 electrons, and dxy + dx²−y² − (dxz + dyz)/2 − dz² is −0.12, with z along the axis of Vzz. These counts move charge from anions to cations, so they compare only between sites with like neighbours, and to about 0.03 electron. A positive imbalance makes Vzz more positive, but uneven p orbitals, which aren't counted, often outweigh it.", "At Ti and Ge, a coarser mesh of k-points may change the gradient by up to a quarter, or by 0.04 × 10²¹ V/m² where it is small."]}, "run_times": {"this_property": ["r²SCAN single point with electric field gradients (4 atoms, 14,872 k-points): 15 s on 16 vCPUs (AMD EPYC).", "r²SCAN single point with electric field gradients (4 atoms, 6,000 k-points): 20 s on 4 vCPUs (AMD EPYC).", "r²SCAN single point (4 atoms, 3,146 k-points): 20 s on 4 vCPUs (AMD EPYC).", "Together these used 6.7 vCPU-minutes."]}}